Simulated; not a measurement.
{"formula": "CsLiWO4", "space_group": "Cc", "property": "refractive index and optical absorption", "method": {"name": "r²SCAN by independent particles, moved to HSE06's gap, without excitons, local fields, phonons or spin–orbit coupling", "program": "dft", "known_error": "In our tests on 54 crystals with direct gaps over 1.2 eV, it missed the refractive index measured below the gap by 3% on average, while Abbe numbers were about a quarter too high, and absorption near the edge was often only half the measured."}, "notes": ["If p, d or f levels of W form a band edge, spin–orbit coupling mixes them, which can brighten a weak or forbidden transition, though not one that parity forbids.", "The onsets share the error of HSE06's gap. In our tests on 35 oxides of early transition metals to which it gave over 4 eV, HSE06's gap was always wider than the measured one, mostly an edge of absorption, by 1.0 eV on average.", "The remaining notes are on the crystal's structure and ground state.", "In a wide-gap oxide of Ti, V, Nb, Ta, Mo or W, the gap in r²SCAN is typically 0 to 15% below the measured edge of absorption, by our tests."], "values": {"refractive_index_at_long_wavelengths": 1.67, "electronic_permittivity": 2.79, "refractive_index_at_589_nm": 1.69, "birefringence_at_long_wavelengths": 0.001, "birefringence_at_589_nm": 0.001, "abbe_number": 42, "onset_of_direct_absorption_at_1_per_μm_eV": 6.7, "onset_above_band_gap_eV": 0.43, "onset_of_direct_absorption_at_10_per_μm_eV": 6.8, "direct_absorption_at_589_nm_per_μm": 0, "efficiency_of_an_ideal_solar_cell_0.5_μm_thick_by_direct_absorption_percent": 0.0}, "structure": {"cell": {"a": 10.136, "b": 5.877, "c": 10.285, "beta": 110.13}, "sites": [["Cs", "4a", 0, 0.2359, 0], ["Li", "4a", 0.1209, 0.2444, 0.3725], ["W", "4a", 0.246, 0.2515, 0.7477], ["O", "4a", 0.1415, 0.0409, 0.7902], ["O", "4a", 0.1963, 0.4745, 0.2879], ["O", "4a", 0.2193, 0.2356, 0.5678], ["O", "4a", 0.4264, 0.2056, 0.8448]], "relaxed_in": "r²SCAN", "starting_structure": "a calculated one from the Open Quantum Materials Database"}, "ground_state": {"method": "r²SCAN", "program": "dft", "energy_above_hull_meV_per_atom": 0, "magnetic_order": "none"}, "notes_on_the_results": {"notes": ["Every transition is moved up by 0.94 eV, which makes the least direct gap 6.27 eV, as in HSE06. That is also its band gap.", "The transition across r²SCAN's least direct gap, at Γ, is forbidden or nearly so: its Kane energy 2|p|²/m is under 0.01 eV. The first transition at that point whose mean Kane energy is 1 eV or more lies 0.55 eV higher.", "Direct absorption that is under 1 per μm, but can still matter in a thick piece, begins at the least direct gap of 6.27 eV.", "The polarisations' onsets lie close together: their spread, from where one reaches 1 per μm to where all do, is 0.02 eV.", "Up to 13 eV, the mean ε₂, smoothed by 0.1 eV, has 6 peaks, of which the lowest in energy and the most prominent are 5.5 at 7.1 eV, 3.3 at 8.7 eV, 3.2 at 10.0 eV and 5.2 at 10.8 eV."]}, "run_times": {"this_property": ["HSE06 single point with band energies (14 atoms, 24 k-points, bands at 3 k-points): 20 s on 16 vCPUs (Intel Xeon).", "r²SCAN single point with independent-particle optics (14 atoms, 64 k-points, 116 bands, k·p interpolation between the k-points): 1.9 min on 4 vCPUs (Intel Xeon).", "r²SCAN single point with independent-particle optics (14 atoms, 64 k-points, 1 k-point for the optics, 43 empty bands): 41 s on 4 vCPUs (Intel Xeon).", "Together these used 16 vCPU-minutes."]}}